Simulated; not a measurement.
{"formula": "CoPt", "space_group": "Pmma", "property": "orbital make-up of the electronic states", "method": {"name": "r²SCAN, with Löwdin's projections of the states", "program": "our DFT code", "known_error": "In our tests on 61 crystals, our DFT code and VASP agreed within 0.05 eV on a centre and 1 point on a share nine times in ten, but another choice of orbitals often changes a share by 10 to 60% of itself, and typically moves a centre by 0.1 eV, or by 0.3 for an early metal's d and 0.7 for a metal's p."}, "notes": ["Our DFT code projects the states on free atoms' orbitals, made orthogonal by Löwdin's method, and our own script averages over energy, so counts and shares are approximate.", "A shell's centre is the mean energy of the middle 80% of its filled states, over all its element's atoms, and its marks are the means around their 10% and 90% points. Its count includes its share of the bonds, so a formally empty shell has one too.", "Energies are from the Fermi level, and states are counted down to −12 eV. A shell may have gaps between its marks, so its centre is a mean and needn't be a level. Weight in a distant band can pull a mark far out, and the centre too.", "Densities of states are of both spins, and are converged to about 5%, except beside narrow peaks and in dips. Those at the Fermi level are averaged over about 0.1 eV, so beside a steep edge they take in its tail.", "The rest of the states lies in shells that aren't named, such as most elements' outer s, or in no orbital, as between the atoms. Most metals' empty p shells aren't projected on, so their neighbours' counts and shares take in part of that weight.", "These states are calculated without spin–orbit coupling, which would split Pt 5d.", "The remaining notes are on the crystal's structure and ground state.", "r²SCAN puts the magnetic metals Cr, Fe and Co too low in energy beside many of their compounds, so one that has been made can seem unstable, most of all where that element is among its competing phases.", "r²SCAN can give a metal moments that are too large, or that the real one lacks, and can choose the wrong order."], "structure": {"cell": {"a": 4.288, "b": 2.686, "c": 4.639}, "sites": [["Co", "2e", 0.25, 0, 0.1611], ["Pt", "2f", 0.25, 0.5, 0.6788]], "relaxed_in": "r²SCAN", "starting_structure": "a calculated one from the Open Quantum Materials Database"}, "values": {"filled_shells": {"Co 3d": {"electrons_per_atom": 7.6, "centre_eV": -3.01, "lower_mark_eV": -5.4, "upper_mark_eV": -0.9}, "Pt 5d": {"electrons_per_atom": 9.0, "centre_eV": -3.87, "lower_mark_eV": -6.2, "upper_mark_eV": -1.3}}, "states_at_the_fermi_level_per_eV_per_atom": 0.66, "mean_states_per_eV_per_atom_in_ranges_from_the_fermi_level": {"−1.5 to 0 eV": 1.03, "−0.3 to 0 eV": 0.56, "0 to 0.3 eV": 0.95, "0 to 1.5 eV": 0.97}, "shares_at_the_fermi_level_percent": {"Co 3d": 67, "Pt 5d": 19, "the rest": 14}, "states_at_the_fermi_level_per_eV_per_atom_of_its_element": {"Co 3d": 0.89, "Pt 5d": 0.26}}, "ground_state": {"method": "r²SCAN", "program": "our DFT code", "energy_above_hull_meV_per_atom": 4, "magnetic_order": "ferromagnetic"}, "notes_on_the_results": {"notes": ["Within 1.5 eV of the Fermi level the density of states, per eV and atom and averaged over about 0.1 eV, is highest (1.76) at the lower end of that range. Within 1.5 eV of the Fermi level it is lowest (0.32) at the upper end of that range."]}, "run_times": {"this_property": ["Our DFT code, r²SCAN single point with density of states (4 atoms, 832 k-points, 5,040-point k-mesh for the density of states, spin-polarised): 24 s on 16 vCPUs (AMD EPYC)."]}}